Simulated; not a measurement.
{"step": "Mo(N(CH3)2)4* → Mo(CH3NCH2)(N(CH3)2)3* + H*", "covered_by": "N(CH3)2*, 5 in the cell, or 3.0 a nm²", "face": "Mo(321)", "about": "Part of a network of reactions for the thermal atomic layer deposition of Mo on itself. The slab was cut from the crystal at rev-vdW-DF2's lattice (a = 3.149 Å), and is 8.2 Å thick, with its lowest 45% of atoms held. It has narrow (110) terraces, between close-packed steps. In rev-vdW-DF2's tests of this slab with Cl, CO and an adatom, a finer k-mesh than the energies' moved an energy of adsorption by up to 0.02 eV (0.9%), a wider cell (where the site was the same) by 0.010 eV (0.5%), and more held layers by 0.007 eV (0.4%), where the percentages are of those energies' mean size.", "method": "Plane-wave PAW DFT in our DFT code. rev-vdW-DF2 made the structures and vibrations, from starts that learned potentials proposed, and r²SCAN+rVV10, optB88-vdW and RPBE are single points on those structures. optB88-vdW is close kin to rev-vdW-DF2, so their agreement shows little. RPBE has no dispersion, so it binds large fragments too weakly, to the slab and to each other. A star marks what is adsorbed. Energies are electronic, with no zero-point energy unless they say so. PET-MAD ran with D3 dispersion. The slab is Mo99, with its lowest 45 atoms held, in a cell of 1.67 nm² by 27.5 Å, with a dipole correction. Its k-mesh is 2×2 shifted for structures and 2×2 shifted for energies, which are extrapolated from a Gaussian smearing of 0.2 eV. Each energy had a search for lower electronic states. rev-vdW-DF2's also tested for a magnet, and the other methods have spin only where it found one. In a bond or a structure the slab's atoms are marked (s) and the layer's (l), and z is from the slab's highest atom under the layer alone. Atoms count as bonded within 1.22 times the sum of their covalent radii plus 0.1 Å, and hollows of different stacking aren't told apart. Wavenumbers are with the slab held still, so by the reduced mass the stretch of a bond to one of its atoms is too low, by up to about half where that atom is much the lighter. The layer is held still too, so the stretch of a heavy atom's bond to one of its light atoms can be several times too low. The layer's copies are spectators, and whatever the equation names is added to them. Every structure has that same count, which stay whole on the slab but are arranged anew, and its energy is taken against the layer alone, as its own search arranged it, which needn't be the lowest way. What is added can squeeze the spectators into the rest of a small cell, which can cost more than on a wide face at this coverage. Only a metal atom that is added, bare or in a complex, may bond to spectators, and not if one of its ligands is their like. Any other bond to one counts as another species, and so as another step. Whether such a layer would form, or last at a process's temperature, isn't tested here. Each reactant and product is at its lowest found, in a cell of its own with the whole layer. But Mo(N(CH3)2)4* was sought by landing the free molecule, so a lower form may lie behind a barrier. A path may pass through such a form, and the values still count from the given one.", "the_layer_alone_in_rev-vdW-DF2": {"copies_by_their_bonds": {"N to 2 Mo": 5}}, "search": "The learned potential PET-MAD began 18 scans and 40 guesses with the bonds half made, tried tops in 112 further arrangements of the spectators, and refined the lowest. A further search put DFT's top on the clean face among the spectators. DFT tried only the lowest few paths, and a lower one may exist. Moves between sites, of the spectators too, are taken to be faster than the step.", "known_errors": ["Against 15 barriers of small molecules on Ru, Rh, Ir and NiAl, derived from measurements (three are those of functionals that match molecular beams, one of them RPBE), the mean absolute error was 0.41 eV (46% of the mean size) in rev-vdW-DF2, 0.50 (55%) in r²SCAN+rVV10, 0.35 (39%) in optB88-vdW and 0.16 (18%) in RPBE. On average rev-vdW-DF2 put the 7 from the gas 0.56 eV (77%) too low, the 5 splittings on the surface 0.29 eV (31%) too low and the 3 recombinations 0.28 eV (22%) too high. In rev-vdW-DF2, 29 differences between them of over 0.2 eV (0.87 on average) were 58% off, and 86% had the right sign. So rev-vdW-DF2 missed our pass mark (0.2 eV and 25%, with differences under 50% off and 85% right in sign). RPBE met it. Trends between faces are barely tested. No measured case had a halogen, a precursor or a large ligand, or was on Mo or a silicide.", "In all 26 whole reactions that were checked against tabulated enthalpies (of metal halides, carbonyls and RuO₄), all four methods put the way from the gaseous precursor to the film too far uphill, by a mean 1.6 to 1.9 eV a molecule (47% to 57% of the mean size). Their spread doesn't show this error, and how it's shared among the steps is unknown.", "That check is of clean faces. Among spectators only two values were checked, water's binding among O on Ru and CO's barrier to burning among O on Rh (with 0.44 of a layer, against the measured 0.5), and the mean absolute error was 0.18 eV (20% of the mean size) in rev-vdW-DF2, 0.33 (37%) in r²SCAN+rVV10, 0.18 (21%) in optB88-vdW and 0.27 (30%) in RPBE. These are too few for a pass.", "A lower arrangement may exist. A fragment that is no step's reactant has seldom had such a start.", "Of 161 random states and tops on covered faces, a search twice as long from another seed found one lower by over 0.1 eV for 29 (18%), by 1.12 eV at most, and only a higher one for 25. It found one for 1 of the 2 that had none.", "In 14 random cases with no spin in the narrower cells, VASP's r²SCAN+rVV10 gave the saddles' heights over their two ends within 0.008 eV of this program's on average (1.0% of their mean size), and 0.04 eV at worst."], "outcome": "The top is a saddle that was converged on DFT's forces, with a negative curvature along its mode. DFT relaxations from its two sides gave the structures before and after it. Those could stop at 0.05 eV/Å, so either may be a shelf and no true minimum.", "top_above_the_reactants_eV": {"covered": {"rev-vdW-DF2": 0.47, "r²SCAN+rVV10": 0.51, "optB88-vdW": 0.56, "RPBE": 0.54, "range": "0.09 eV, 17% of their mean size (0.09 eV without RPBE)"}, "clean": {"rev-vdW-DF2": 0.48, "r²SCAN+rVV10": 0.54, "optB88-vdW": 0.52, "RPBE": 0.57}}, "top_above_the_free_molecule_eV": {"covered": {"rev-vdW-DF2": -1.55, "r²SCAN+rVV10": -1.99, "optB88-vdW": -1.53, "RPBE": 3.47, "range": "5.46 eV, 256% of their mean size (0.46 eV without RPBE)", "signs": "differ, but only by RPBE's"}, "clean": {"rev-vdW-DF2": -3.83, "r²SCAN+rVV10": -4.27, "optB88-vdW": -3.74, "RPBE": -0.37}}, "rise_of_the_top_from_the_clean_face_eV": {"rev-vdW-DF2": 2.28, "r²SCAN+rVV10": 2.28, "optB88-vdW": 2.21, "RPBE": 3.85, "range": "1.64 eV, 62% of their mean size (0.07 eV without RPBE)", "signs": "agree"}, "entrance": {"about": "A rough estimate of what it costs to get through the layer. PET-MAD pressed the molecule through the layer onto the slab and lifted it off in several ways, and DFT relaxed only the highest point of the lowest one or two, with the height of its centre held and springs that keep its bonds from stretching far, which can raise it. A point whose layer then moved by over 0.8 Å is passed over, so the easiest way in may be lower. It lay 2.3 Å from the slab. That is no saddle, it includes any rearranging of the layer, and the factor has no entropy. The layer moved by up to 0.5 Å in that relaxation, so a point further in may lie higher.", "above_the_free_molecule_eV": {"rev-vdW-DF2": 1.09, "r²SCAN+rVV10": 0.76, "optB88-vdW": 0.91, "RPBE": 5.06, "range": "4.30 eV, 220% of their mean size (0.33 eV without RPBE)", "signs": "agree"}, "°C": [200, 300, 400], "log10_Boltzmann_factor": {"rev-vdW-DF2": [-11.6, -9.6, -8.2], "r²SCAN+rVV10": [-8.1, -6.7, -5.7], "optB88-vdW": [-9.7, -8.0, -6.8], "RPBE": [-53.9, -44.5, -37.9], "range": [45.8, 37.8, 32.2], "range_without_RPBE": [3.5, 2.9, 2.5]}}, "rates": {"about": "By transition-state theory, at kT/h over the highest in free energy of the top and the two sides, with no tunnelling, diffusion or count of equivalent paths. Where two fragments meet, a constant is per site, and is to be multiplied by both coverages. The adsorbate's atoms vibrate harmonically on a rigid slab, with imaginary modes and those under 50 cm⁻¹ raised to that, which understates the entropy of what is loosely bound. They leave out the layer's own vibrations and the entropy of its arrangements. The products apart have no energy here, so no rise to them is counted.", "°C": [200, 300, 400], "forward": {"rev-vdW-DF2_zero_point_change_to_the_top_eV": -0.16, "rev-vdW-DF2_prefactor_over_the_top_at_300_°C_per_s": "3.7e+12", "log10_rate_constant_per_s": {"rev-vdW-DF2": [9.2, 9.8, 10.3], "r²SCAN+rVV10": [8.7, 9.4, 9.9], "optB88-vdW": [8.3, 9.0, 9.6], "RPBE": [8.5, 9.2, 9.8], "range": [0.9, 0.8, 0.7], "range_without_RPBE": [0.9, 0.8, 0.7]}}, "from_the_gas": {"about": "Of an ideal gas that is trapped at every collision, and then either leaves or takes this step, on 15 sites a nm². It assumes a free way to where the path begins, which may be a ready hole in the layer, so the real chance may be orders of magnitude lower, as by the entrance's factor.", "collisions_per_site_and_s_at_10_Pa": [4900.0, 4400.0, 4100.0], "log10_chance_per_collision_if_the_way_in_is_free": {"rev-vdW-DF2": [0.0, 0.0, 0.0], "r²SCAN+rVV10": [0.0, 0.0, 0.0], "optB88-vdW": [0.0, 0.0, 0.0], "RPBE": [-47.3, -40.9, -36.5], "range": [47.3, 40.9, 36.5], "range_without_RPBE": [0.0, 0.0, 0.0]}}}, "in_rev-vdW-DF2": {"apart": {"Mo(N(CH3)2)4*": "Mo to 4 Mo; N to 1 Mo (×3); H to 1 Mo"}, "along_the_path": {"before": {"eV_against_the_top_on_the_structures_mesh": -0.47, "parting_C29–H31_Å": 1.12, "bonded": "Mo to 4 Mo; N to 1 Mo (×3); H to 1 Mo"}, "top": {"eV_against_the_top_on_the_structures_mesh": 0.0, "parting_C29–H31_Å": 1.48, "bonded": "Mo to 4 Mo; N to 1 Mo (×3); C to 1 Mo; H to 2 Mo"}, "after": {"eV_against_the_top_on_the_structures_mesh": -0.61, "parting_C29–H31_Å": 2.31, "bonded": "Mo to 4 Mo; N to 1 Mo (×3); C to 1 Mo; H to 3 Mo"}}, "at_the_top": {"bonds_to_the_slab_Å": {"Mo1–Mo(s)": [2.56, 2.84, 2.95, 3.09], "N6–Mo(s)": [2.28], "N24–Mo(s)": [2.15], "C29–Mo(s)": [2.33], "H31–Mo(s)": [1.83, 2.1], "N33–Mo(s)": [2.14]}, "own_bonds_Å": {"Mo1–N6": 2.21, "C2–N6": 1.48, "N6–C7": 1.47, "Mo1–N15": 2.09, "C11–N15": 1.44, "N15–C16": 1.45, "Mo1–C20": 2.48, "Mo1–H21": 2.06, "C20–H21": 1.15, "Mo1–N24": 2.17, "C20–N24": 1.44, "N24–C25": 1.46, "Mo1–N33": 2.2, "C29–N33": 1.46, "N33–C34": 1.47}, "bader_charge_e": -1.2, "bader_charges_e": {"Mo1": 1.18, "C2": 0.31, "N6": -1.06, "C7": 0.27, "C11": 0.35, "N15": -1.04, "C16": 0.34, "C20": 0.28, "N24": -1.12, "C25": 0.32, "C29": 0.09, "N33": -1.08, "C34": 0.31}, "work_function_eV": {"the_layer_alone": 3.42, "with_it": 3.19}, "wavenumbers_cm-1": "951i 68 79 99 122 129 143 154 171 174 179 204 209 216 224 240 252 261 271 280 291 299 302 311 318 336 342 354 357 369 395 406 427 451 476 505 515 533 550 709 792 886 906 923 930 999 1023 1025 1032 1049 1056 1061 1065 1084 1086 1092 1103 1106 1123 1139 1162 1166 1183 1187 1205 1283 1342 1348 1367 1376 1379 1383 1395 1399 1404 1407 1414 1422 1425 1430 1433 1437 1443 1449 1459 1462 1526 1544 2466 2650 2723 2793 2803 2813 2831 2858 2858 2869 2887 2905 2912 2919 2922 2959 2965 3013 3016 3028 3038 3052 3063", "to_the_nearest_spectators_Å": ["H26–H(l) 1.94", "H5–H(l) 2.01", "H32–H(l) 2.04"], "structure_Å": "Mo1 0.00 0.00 1.56; C2 -2.63 -0.30 3.25; H3 -2.12 0.59 3.63; H4 -2.51 -1.09 4.00; H5 -3.71 -0.08 3.16; N6 -2.05 -0.74 1.96; C7 -2.22 -2.19 1.87; H8 -1.59 -2.61 1.05; H9 -1.92 -2.71 2.80; H10 -3.27 -2.49 1.67; C11 0.92 0.85 4.51; H12 0.20 1.16 5.30; H13 1.23 1.75 3.97; H14 1.81 0.46 5.05; N15 0.36 -0.14 3.62; C16 0.16 -1.36 4.37; H17 -0.25 -2.17 3.74; H18 -0.54 -1.21 5.22; H19 1.11 -1.74 4.82; C20 1.83 -1.67 1.71; H21 0.73 -1.93 1.51; H22 2.30 -2.47 1.08; H23 2.06 -1.80 2.77; N24 2.12 -0.34 1.24; C25 3.16 0.34 1.99; H26 4.16 0.04 1.62; H27 3.09 0.14 3.08; H28 3.05 1.41 1.82; C29 -2.47 2.07 1.50; H30 -3.11 1.72 2.33; H31 -3.12 2.00 0.18; H32 -2.69 3.14 1.37; N33 -1.03 1.94 1.70; C34 -0.59 2.99 2.64; H35 -0.95 3.98 2.28; H36 -0.99 2.82 3.66; H37 0.50 3.03 2.69; Mo(s) -0.41 -1.19 -0.99; Mo(s) 1.93 0.15 -0.85; Mo(s) -2.46 0.31 -0.03; Mo(s) 0.02 1.90 -0.16; Mo(s) -2.55 2.58 -1.75; H(l) 4.38 -1.73 2.39; H(l) -4.75 -1.80 3.22; H(l) -4.09 4.58 1.70"}}, "notes": ["In RPBE the reactant lies above the free molecule at this structure, so barriers and rates from that state mean little there."], "doubts": ["Some of these results are doubtful; see the notes after them."], "notes_on_the_results": {"doubts": ["In rev-vdW-DF2 1 of 4 starts of Mo(N(CH3)2)4* on the clean face didn't stay as they were. The lowest of those became Mo(N(CH3)2)2* + 2 N(CH3)2*, 1.67 eV below the given state, which may be short-lived."]}, "run_times": ["a search for a fragment's layers with the learned potential PET-MAD (216 atoms): 6,592 s on 16 vCPUs (Intel Xeon).", "anneals by molecular dynamics, and relaxations with a learned potential, and not DFT (144 atoms): 97 s on one shared H100.", "relaxations with a learned potential, and not DFT (144 atoms): 2 s on one shared H100.", "rev-vdW-DF2 relaxation of a slab in our DFT code, 4 runs (144 atoms): 239 to 516 s each on 16 vCPUs (AMD EPYC, Intel Xeon).", "rev-vdW-DF2 single point on a slab in our DFT code, with a search for lower electronic states, 3 runs (144 to 181 atoms): 69 to 1,050 s each on 16 vCPUs (AMD EPYC, Intel Xeon).", "a search for a fragment's poses with the learned potential PET-MAD (136 atoms): 3,778 s on 16 vCPUs (Intel Xeon).", "a search for a step's saddles with the learned potential PET-MAD, 3 runs (136 to 181 atoms): 1,041 to 4,394 s each on 16 vCPUs (AMD EPYC, Intel Xeon).", "a search for a fragment's poses among spectators with the learned potential PET-MAD (181 atoms): 2,927 s on 16 vCPUs (Intel Xeon).", "rev-vdW-DF2 search for a saddle and its ends in our DFT code, with the learned potential PET-MAD choosing the steps, 2 runs (181 atoms): 1,873 to 3,565 s each on 16 vCPUs (AMD EPYC, Intel Xeon).", "r²SCAN+rVV10 single point on a slab in our DFT code, with a search for lower electronic states, 2 runs (144 to 181 atoms): 340 to 493 s each on 16 vCPUs (AMD EPYC).", "optB88-vdW single point on a slab in our DFT code, with a search for lower electronic states, 2 runs (144 to 181 atoms): 115 to 281 s each on 16 vCPUs (Intel Xeon).", "RPBE single point on a slab in our DFT code, with a search for lower electronic states, 2 runs (144 to 181 atoms): 65 to 98 s each on 16 vCPUs (AMD EPYC, Intel Xeon).", "rev-vdW-DF2 force constants of an adsorbate by finite differences in our DFT code, 7 runs (181 atoms): 1,085 to 3,543 s each on 16 vCPUs (AMD EPYC, Intel Xeon)."]}